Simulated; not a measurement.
{"formula": "NpIr5P2", "space_group": "Immm", "property": "magnetic ground state among collinear orders", "method": {"name": "r²SCAN", "program": "dft", "known_error": "On compounds of Ce, Yb and the actinides in our tests, it told rightly whether a magnet has a net moment or is an antiferromagnet in 29 of 41, and gave moments to 30 of 43 that have no magnetic order."}, "notes": ["The moments are spins alone, and a site's is that within a sphere whose radius is about 0.4 of its atom's shortest bond.", "A label such as Ir1 counts that element's sites, in the structure's order.", "The values with spin–orbit coupling rest on a further run, with no atom moved and the spins started along c. All the others leave it out. A small change in an actinide's spin doesn't show that the coupling matters little.", "A partly filled 5f shell has several states in r²SCAN, and a calculation can end in one that is up to 0.1 eV per atom above the lowest, with another gap and another ranking of the magnetic orders. In our tests, r²SCAN's volumes for metals with moments on uranium, plutonium or americium ran from 6% too small to 15% too large.", "The moments on neptunium are the spins alone, without the orbital moment, which opposes the spin and is usually as large or larger. The real moments on neptunium, and their order, may be quite different, and in many such metals they vanish.", "DFT can miss strong correlation in the 5f bands of neptunium, so the real states at the Fermi level may be quite different.", "r²SCAN can give a metal moments that are too large, or that the real one lacks, and can choose the wrong order."], "caution": "Some of these results are doubtful; see the notes after them.", "structure": {"cell": {"a": 3.921, "b": 6.801, "c": 9.288}, "sites": [["Np", "2a", 0, 0, 0], ["Ir", "2d", 0.5, 0, 0.5], ["Ir", "8l", 0, 0.2071, 0.3552], ["P", "4j", 0.5, 0, 0.252]], "relaxed_in": "r²SCAN", "starting_structure": "a calculated one from the Alexandria database"}, "values": {"magnetic_order": "antiferromagnetic", "kind_of_order_is_decided_in_this_method": true, "net_moment_μB_per_formula_unit": 0.0, "site_moments_μB": {"Np": [3.13, -3.13], "Ir1": [0.06, -0.06], "Ir2": [0.04, -0.04]}, "with_spin_orbit": {"sizes_of_spin_moments_μB": {"Np": 2.94}}, "without_it_on_the_same_k_points": {"sizes_of_spin_moments_μB": {"Np": 3.13}}, "list_of_orders": [{"order": "the ground state's order (spins opposed in none of the Np–Np pairs at 3.92 Å, all at 6.08 Å and none at 6.80 Å)", "energy_meV_per_magnetic_atom": -13.6}, {"order": "spins opposed in none of the Np–Np pairs at 3.92 Å, half at 6.08 Å and all at 6.80 Å", "energy_meV_per_magnetic_atom": -12.2}, {"order": "spins opposed in all of the Np–Np pairs at 3.92 Å, half at 6.08 Å and all at 6.80 Å", "energy_meV_per_magnetic_atom": -8.7}, {"order": "spins opposed in all of the Np–Np pairs at 3.92 Å, half at 6.08 Å and none at 6.80 Å", "energy_meV_per_magnetic_atom": -7.2}, {"order": "parallel spins", "energy_meV_per_magnetic_atom": 0}]}, "ground_state": {"method": "r²SCAN", "program": "dft", "energy_above_hull_meV_per_atom": 0}, "notes_on_the_results": {"notes": ["By their coarse meshes of k-points, the list's energies can be several meV off.", "Spins are parallel out to 3.92 Å, and opposed in all of the Np–Np pairs at 6.08 Å and in none at 6.80 Å. The spins form alternating (001) layers, 4.6 Å apart.", "This is the lowest state found from five collinear starts. The list's distances and energies, per Np, are from rougher runs with fewer k-points, on the structure relaxed from parallel spins. With the two compared states relaxed and with the full k-points, this state lies 9.7 meV per Np below parallel spins."]}}